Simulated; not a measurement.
{"formula": "Na2Sc2Bi2O", "space_group": "I4/mmm", "property": "plasma frequency and Fermi velocity", "method": {"name": "r²SCAN", "program": "The DFT code and BoltzTraP2 26.3.1", "known_error": "In our tests on 28 metals, its plasma frequencies missed the measured ones by 13% in the median and were mostly too high, most of all in the magnets Fe and FeSn, at 1.7 and 2.6 times the measured."}, "notes": ["BoltzTraP2 interpolated the bands from 2044 irreducible k-points. The sums over the Fermi surface are at 300 K, without spin–orbit coupling. The plasma frequency is Drude's, unscreened. All electrons are taken to have one mean free path λ, which isn't calculated. Correlations that make electrons heavier are left out."], "caution": "Some of these results are doubtful; see the notes after them.", "values": {"plasma_frequency_eV": 0.85, "rms_fermi_velocity_1e5_m_per_s": 3.71, "resistivity_times_mean_free_path_1e-16_ohm_m2": 275, "lowest_plasma_frequency_eV": 0.64, "highest_plasma_frequency_eV": 0.94, "resistivity_times_mean_free_path_along_best_axis_1e-16_ohm_m2": 231, "resistivity_times_mean_free_path_along_worst_axis_1e-16_ohm_m2": 449}, "structure": {"cell": {"a": 4.431, "c": 16.661}, "sites": [["Na", "4e", 0, 0, 0.1759], ["Sc", "4c", 0, 0.5, 0], ["Bi", "4e", 0, 0, 0.373], ["O", "2a", 0, 0, 0]], "relaxed_in": "r²SCAN", "starting_structure": "a calculated one from the Alexandria database"}, "ground_state": {"method": "r²SCAN", "program": "dft", "energy_above_hull_meV_per_atom": 24, "magnetic_order": "none"}, "notes_on_the_results": {"notes": ["The plasma frequency is 0.94 eV in the ab plane and 0.64 along c, with a root mean square of 0.85. On their own k-mesh, these sums have 0.047 states per eV and atom at the Fermi level.", "The resistivity times λ is 231 × 10⁻¹⁶ Ω m² in the ab plane and 449 along c, with a harmonic mean of 275.", "In this method it has few carriers, whose number rests on a slight overlap of the bands, so these figures are only rough.", "The remaining notes are on the crystal's structure and ground state.", "The ground state's bands, in r²SCAN, touch or overlap only slightly, and that functional can close a real gap.", "Spin–orbit coupling takes the ground state's density of states at the Fermi level from 0.05 to 0.08 per eV per atom."]}, "run_times": {"this_property": ["r²SCAN single point with band energies, 2 runs (7 atoms, 400 k-points): 16 s (bands at 60 k-points) and 25 s (bands at 157 k-points) on 4 vCPUs (Intel Xeon).", "r²SCAN single point with band energies, 7 runs (7 atoms, 400 k-points): from 9 s (bands at 320 k-points) to 50 s (bands at 2,044 k-points) on 16 vCPUs (Intel Xeon), summing to 2.1 min.", "BoltzTraP2, band interpolation and Boltzmann transport, 5 runs (7 atoms, 5 bands): from 3 s (60 irreducible k-points) to 34 s (2,044 irreducible k-points) on 4 vCPUs (AMD EPYC), summing to 52 s.", "Together these used 40 vCPU-minutes."]}}